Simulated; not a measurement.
{"formula": "SrMgP3O2N5", "space_group": "P2_1/c", "property": "orbital make-up of the electronic states", "method": {"name": "r²SCAN, with Löwdin's projections of the states", "program": "our DFT code", "known_error": "In our tests on 61 crystals, our DFT code and VASP agreed within 0.05 eV on a centre and 1 point on a share nine times in ten, but another choice of orbitals often changes a share by 10 to 60% of itself, and typically moves a centre by 0.1 eV, or by 0.3 for an early metal's d and 0.7 for a metal's p."}, "notes": ["Our DFT code projects the states on free atoms' orbitals, made orthogonal by Löwdin's method, and our own script averages over energy, so counts and shares are approximate.", "A shell's centre is the mean energy of the middle 80% of its filled states, over all its element's atoms, and its marks are the means around their 10% and 90% points. Its count includes its share of the bonds, so a formally empty shell has one too.", "What a shell has below the lowest energy that is counted, as in the 2s bands of N, O and F, is left out, so its count can be short.", "Energies are from the valence-band top, and states are counted down to −12 eV. A shell may have gaps between its marks, so its centre is a mean and needn't be a level. Weight in a distant band can pull a mark far out, and the centre too.", "The shares of the highest filled and the lowest empty state are means over any states that are degenerate with them. Those within 0.3 eV can differ, since a flatter band nearby can outweigh that state.", "The empty d shell of Sr is projected on for the shares, and not for the counts.", "The d shell of Sr is wide enough to take in part of the neighbours' states, so its weight in the filled states can be too high.", "The remaining notes are on the crystal's structure and ground state.", "The gap in r²SCAN is typically 20 to 30% too narrow, by our tests."], "caution": "Some of these results are doubtful; see the notes after them.", "structure": {"cell": {"a": 6.942, "b": 6.622, "c": 13.954, "beta": 118.42}, "sites": [["Sr", "4e", 0.0188, 0.2457, 0.3935], ["Mg", "4e", 0.4797, 0.0065, 0.115], ["P", "4e", 0.2242, 0.2406, 0.7102], ["P", "4e", 0.2408, 0.7245, 0.9116], ["P", "4e", 0.4366, 0.5172, 0.1195], ["O", "4e", 0.2125, 0.0917, 0.1298], ["O", "4e", 0.2788, 0.55, 0.4502], ["N", "4e", 0.0142, 0.6997, 0.7992], ["N", "4e", 0.2295, 0.5822, 0.0029], ["N", "4e", 0.3243, 0.0239, 0.6971], ["N", "4e", 0.3911, 0.2046, 0.3381], ["N", "4e", 0.4478, 0.6889, 0.8898]], "relaxed_in": "r²SCAN", "starting_structure": "a calculated one from the Materials Project"}, "values": {"filled_shells": {"P 3p": {"electrons_per_atom": 1.4, "centre_eV": -6.78, "lower_mark_eV": -9.7, "upper_mark_eV": -3.3}, "O 2p": {"electrons_per_atom": 5.2, "centre_eV": -4.13, "lower_mark_eV": -7.0, "upper_mark_eV": -1.9}, "N 2p": {"electrons_per_atom": 4.5, "centre_eV": -3.41, "lower_mark_eV": -8.3, "upper_mark_eV": -0.8}}, "shares_within_0.3_eV_of_the_valence_band_top_percent": {"N 2p": 90, "O 2p": 3, "Sr 4d": 2, "P 3p": 1, "the rest": 4}, "shares_within_0.3_eV_of_the_conduction_band_bottom_percent": {"Sr 4d": 17, "P 3p": 13, "O 2p": 3, "N 2p": 3, "the rest": 63}, "shares_of_the_highest_filled_state_percent": {"N 2p": 92, "O 2p": 3, "Sr 4d": 2, "P 3p": 1, "the rest": 3}, "shares_of_the_lowest_empty_state_percent": {"Sr 4d": 14, "P 3p": 11, "O 2p": 3, "N 2p": 2, "the rest": 71}}, "ground_state": {"method": "r²SCAN", "program": "our DFT code", "energy_above_hull_meV_per_atom": 0, "magnetic_order": "none"}, "notes_on_the_results": {"notes": ["The rest of the states lies in shells that aren't named, such as most elements' outer s, or in no orbital, as between the atoms. At the conduction-band bottom it is so large that the named shells are a poor description. Most metals' empty p shells aren't projected on, so their neighbours' counts and shares take in part of that weight."]}, "run_times": {"this_property": ["Our DFT code, r²SCAN single point with density of states, 2 runs (48 atoms, 48 k-points, 360-point k-mesh for the density of states): 98 to 99 s each on 16 vCPUs (AMD EPYC).", "Of these, the runs added for the analysis of the shells (methods run: r²SCAN) used 26 vCPU-minutes.", "Of these, the runs added for the analysis of the band edges (methods run: r²SCAN) used 26 vCPU-minutes.", "A calculation may also rest on runs that weren't added for it."]}}